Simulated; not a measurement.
{"formula": "CrVCl4", "space_group": "C2/c", "property": "band gap", "method": {"name": "HSE06, without phonons or spin–orbit coupling", "program": "dft", "known_error": "In our tests on 44 magnetic insulators of 3d metals, HSE06 missed the measured gap, mostly an edge of absorption, by 0.7 eV on average, and was usually too wide."}, "notes": ["Excitations within a partly filled d shell can absorb light far below this gap.", "Coordinates of k are in the reciprocal axes of the conventional cell.", "The remaining notes are on the crystal's structure and ground state.", "r²SCAN+U can choose the wrong magnetic order, or give one to a crystal that really has none.", "With a U, an order of the d orbitals can distort a crystal far more than it really does."], "structure": {"cell": {"a": 9.972, "b": 10.169, "c": 7.259, "beta": 130.99}, "sites": [["Cr", "4c", 0.25, 0.25, 0], ["V", "4a", 0, 0, 0], ["Cl", "8f", 0.0159, 0.2441, 0.0115], ["Cl", "8f", 0.2308, 0.0106, 0.959]], "relaxed_in": "r²SCAN+U (U = 1 eV on Cr and 1 eV on V)", "starting_structure": "a calculated one from the Alexandria database"}, "values": {"band_gap_eV": 3.17, "gap_type": "indirect, but nearly direct", "valence_top_at": "Γ", "conduction_bottom_at": "zone-boundary point k = (1, 0, −0.5)", "least_direct_gap_eV": 3.2, "least_direct_gap_at": "zone-boundary point k = (1, 0, −0.5)", "sizes_of_the_largest_moments_within_atomic_spheres_μB": {"Cr": 3.46, "V": 2.49}}, "ground_state": {"method": "r²SCAN+U", "program": "dft", "energy_above_hull_meV_per_atom": 7, "band_gap_eV": 1.57, "magnetic_order": "antiferromagnetic"}, "notes_on_the_results": {"notes": ["The remaining notes are on the crystal's structure and ground state.", "The crystal's relaxation began in space group Imma with 12 atoms in the primitive cell, and didn't keep that symmetry."]}, "run_times": {"this_property": ["HSE06 single point with band energies (12 atoms, 3×3×3 k-mesh, bands at 5 k-points, spin-polarised): 36 s on 16 vCPUs (Intel Xeon)."]}}